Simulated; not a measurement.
{"formula": "InRuO4", "space_group": "P2/c", "property": "band gap", "method": {"name": "HSE06, without phonons or spin–orbit coupling", "program": "dft", "known_error": "In our one test on a magnet of a 4d or 5d metal HSE06's gap was about 2 eV wider than the measured one, and in 44 magnetic insulators of 3d metals it missed by 0.7 eV on average."}, "notes": ["HSE06's band edges were sought on its k-mesh, at points where the ground state's bands lie at or near their edges, and where its own levels pointed to a narrower gap. So a place that symmetry doesn't fix is usually taken from those bands, and is only rough.", "HSE06 with spin–orbit coupling isn't set up here for magnets.", "Spin–orbit coupling, which is left out, may change this gap.", "Coordinates of k are in the reciprocal axes of the conventional cell.", "The remaining notes are on the crystal's structure and ground state.", "r²SCAN can choose the wrong magnetic order, or give one to a crystal that really has none."], "caution": "The crystal's structure or ground state is in some doubt; see the notes after the results.", "structure": {"cell": {"a": 4.688, "b": 5.74, "c": 5.197, "beta": 92.83}, "sites": [["In", "2e", 0, 0.1725, 0.25], ["Ru", "2f", 0.5, 0.6535, 0.25], ["O", "4g", 0.2465, 0.1241, 0.6017], ["O", "4g", 0.2838, 0.3986, 0.0581]], "relaxed_in": "r²SCAN", "starting_structure": "a calculated one from the Open Quantum Materials Database"}, "values": {"band_gap_eV": 2.21, "gap_type": "indirect", "valence_top_at": "zone-boundary point k = (0.5, 0.5, −0.5)", "conduction_bottom_at": "near k = (0.33, 0, −0.33)", "least_direct_gap_eV": 2.29, "least_direct_gap_at": "near k = (0.43, 0.48, −0.4)", "band_gap_with_spin_orbit_eV": null}, "ground_state": {"method": "r²SCAN", "program": "dft", "energy_above_hull_meV_per_atom": 0, "band_gap_eV": 0.91, "magnetic_order": "antiferromagnetic"}, "notes_on_the_results": {"notes": ["The remaining notes are on the crystal's structure and ground state.", "The ground state leaves out spin–orbit coupling, which is strong on Ru, and can change or remove the moments, and with them the order and any gap."]}, "run_times": {"this_property": ["HSE06 single point with band energies (12 atoms, 54 k-points, bands at 11 k-points, spin-polarised): 57 s on 16 vCPUs (AMD EPYC)."]}}